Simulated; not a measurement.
{"formula": "FeAlF6", "space_group": "R-3", "property": "Bader charges", "method": {"name": "r²SCAN+U (U = 2.5 eV on Fe), with Bader's analysis of the density", "program": "our DFT code", "known_error": "In our tests on over 100 crystals, our DFT code's and VASP's mean charges of an element differed by 0.01 e in the median, and by about 0.3 e at most, in perchlorates, where our DFT code's match a calculation with all the electrons."}, "notes": ["A Bader charge is not an oxidation state: in a salt it's usually smaller, and in an alloy it also counts how the atoms share the space.", "Our own script averages the atoms' charges, and gives any maximum of the density on a bond between two like atoms of a non-metal or metalloid to those atoms.", "The remaining notes are on the crystal's structure and ground state.", "In our tests on five chlorides and bromides, the gap in r²SCAN with a U was up to 1.5 eV too narrow. We have tested no fluoride, whose gap may be several eV too narrow.", "r²SCAN+U can choose the wrong magnetic order, or give one to a crystal that really has none."], "values": {"mean_charges_e": {"Fe": 2.21, "Al": 2.65, "F": -0.81}, "mean_basin_volumes_Å3": {"Fe": 7.1, "Al": 3.0, "F": 13.8}}, "structure": {"cell": {"a": 4.987, "c": 12.973}, "sites": [["Fe", "3a", 0, 0, 0], ["Al", "3b", 0, 0, 0.5], ["F", "18f", 0.013, 0.4046, 0.247]], "relaxed_in": "r²SCAN+U (U = 2.5 eV on Fe)", "starting_structure": "a calculated one from the Alexandria database"}, "ground_state": {"method": "r²SCAN+U", "program": "our DFT code", "energy_above_hull_meV_per_atom": 13, "magnetic_order": "antiferromagnetic"}, "run_times": {"this_property": ["Our DFT code, r²SCAN+U single point with Bader charges (16 atoms, 256 k-points, spin-polarised): 13 s on 16 vCPUs (AMD EPYC)."]}}